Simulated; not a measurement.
{"formula": "Ra2SrUO6", "space_group": "P2_1/c", "property": "spin–orbit splittings at the band edges", "method": {"name": "r²SCAN with spin–orbit coupling", "program": "dft", "known_error": "In our tests on 11 semiconductors with no atom heavier than tellurium, r²SCAN's split-off energies were typically 5% under the measured ones (in Carrier and Wei, arXiv:cond-mat/0403409), while its gaps are usually too narrow, and its spin splittings have had only one test against measurement (Sakano et al., arXiv:1205.3005)."}, "notes": ["The bands, and so the gap, were made self-consistent with spin–orbit coupling, with no atom moved.", "The crystal has an inversion, which with time reversal keeps every level twofold, so no band's spins are split.", "Coordinates of k are in the reciprocal axes of the conventional cell.", "The remaining notes are on the crystal's structure and ground state.", "Nearly all the compounds of Ra from which the hull is built are copies of like elements' compounds, so a missing competing phase is likelier than usual.", "Where empty 5f levels set the gap, that in r²SCAN can be far narrower than a hybrid functional's, and we haven't tested it against measurement.", "With spin–orbit coupling a gap in r²SCAN is usually too narrow, so it needn't be nearer the real one than the gap without."], "values": {"r²SCAN_gap_without_the_coupling_eV": 2.5, "r²SCAN_gap_with_the_coupling_eV": 2.13, "valence_top_at": "Γ", "conduction_bottom_at": "zone-boundary point k = (0.5, 0, 0)", "valence_spin_splitting_meV": 0, "valence_spin_splitting_coefficient_α_eV_Å": 0, "conduction_spin_splitting_meV": 0, "conduction_spin_splitting_coefficient_α_eV_Å": 0}, "structure": {"cell": {"a": 6.374, "b": 6.328, "c": 10.952, "beta": 125.24}, "sites": [["Ra", "4e", 0.2562, 0.018, 0.7505], ["Sr", "2a", 0, 0, 0], ["U", "2d", 0.5, 0, 0.5], ["O", "4e", 0.2005, 0.0139, 0.2725], ["O", "4e", 0.2873, 0.7073, 0.0373], ["O", "4e", 0.3369, 0.2463, 0.041]], "relaxed_in": "r²SCAN", "starting_structure": "a guess, made by putting other elements into another crystal's structure, with its cell estimated from like compounds, by learned potentials and a fit to DFT's volumes"}, "ground_state": {"method": "r²SCAN", "program": "dft", "energy_above_hull_meV_per_atom": 0, "magnetic_order": "none"}, "notes_on_the_results": {"notes": ["Without the coupling, neither edge is a threefold level that lies clear of the other bands, so no split-off energy is given."]}, "run_times": {"this_property": ["r²SCAN+SOC single point with band energies (20 atoms, 24 k-points, with a search for the band edges over many further k-points): 9.3 min on 16 vCPUs (Intel Xeon)."]}}